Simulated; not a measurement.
{"formula": "V5Ru6Si", "space_group": "P2/m", "property": "Bader charges", "method": {"name": "r²SCAN, with Bader's analysis of the density", "program": "our DFT code", "known_error": "In our tests on over 100 crystals, our DFT code's and VASP's mean charges of an element differed by 0.01 e in the median, and by about 0.3 e at most, in perchlorates, where our DFT code's match a calculation with all the electrons."}, "notes": ["Sites are numbered by element in the order of the structure's list, and are given only where an element's atoms differ by 0.05 e or more.", "A Bader charge is not an oxidation state: in a salt it's usually smaller, and in an alloy it also counts how the atoms share the space.", "Our own script averages the atoms' charges, and gives any maximum of the density on a bond between two like atoms of a non-metal or metalloid to those atoms.", "Electrons between the atoms, as in an electride, count as an atom's unless the density has a maximum there.", "The remaining notes are on the crystal's structure and ground state.", "r²SCAN can give a metal moments that are too large, or that the real one lacks, and can choose the wrong order."], "caution": "The crystal's structure or ground state is in some doubt; see the notes after the results.", "values": {"mean_charges_e": {"V": 1.11, "Ru": -0.99, "Si": 0.4}, "charges_of_unlike_sites_e": {"V1": 1.18, "V2": 1.09, "V3": 1.09, "Ru1": -0.87, "Ru2": -1.05}, "mean_basin_volumes_Å3": {"V": 9.3, "Ru": 16.9, "Si": 11.0}}, "structure": {"cell": {"a": 4.248, "b": 5.827, "c": 6.643, "beta": 105.24}, "sites": [["V", "1a", 0, 0, 0], ["V", "2m", 0.3578, 0, 0.6521], ["V", "2n", 0.3595, 0.5, 0.6553], ["Ru", "2j", 0.5, 0.2515, 0], ["Ru", "4o", 0.1285, 0.2515, 0.3168], ["Si", "1b", 0, 0.5, 0]], "relaxed_in": "r²SCAN", "starting_structure": "a calculated one from the Alexandria database"}, "ground_state": {"method": "r²SCAN", "program": "our DFT code", "energy_above_hull_meV_per_atom": 1, "magnetic_order": "antiferromagnetic"}, "notes_on_the_results": {"notes": ["The remaining notes are on the crystal's structure and ground state.", "The crystal's relaxation began in space group Cmmm with 12 atoms in the primitive cell, and didn't keep that symmetry.", "Against the structure on which the magnetic orders were first compared, the lowest one's relaxation strains the crystal by up to 4.0% and shifts atoms by up to 0.14 Å."]}, "run_times": {"this_property": ["Our DFT code, r²SCAN single point with Bader charges (24 atoms, 288 k-points, spin-polarised): 1.9 min on 16 vCPUs (AMD EPYC)."]}}